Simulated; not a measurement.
{"material": "amorphous Ga₂Hf₂O₇ on GaAs", "family": "amorphous insulators on silicon, germanium and other cubic channels", "design": {"channel": "GaAs", "host": "Ga", "guest": "Hf", "share": 0.5, "nitrogen": 0}, "what": "one cell of amorphous Ga₂Hf₂O₇", "formula": "Ga20Hf20O70", "method": "Quenched from the melt with the learned potential PET-MAD, which also gave the vibrations, and relaxed with its cell in r²SCAN (our DFT code). The gap with vibrations is from one snapshot, so its difference from the gap at rest is noisy. A gap is at Γ. It passes over one filled level for every 20 anions, and up to as many empty ones that are spread over fewer than ten atoms. The optical permittivity is from r²SCAN in VASP.", "check_against_measurements": {"summary": "This method failed its check, against internal photoemission from one group on 12 channels and photoemission from seven groups on silicon. Between channels, a change in the insulator's conduction edge over the channel's valence edge was 0.68 eV off (root mean square), where 0.5 was allowed and predicting no change gives 0.70. A change of insulator was 0.69 eV off for electrons, against 0.64, and 0.87 for holes, against 0.92. Without silica, both were about twice as far off as predicting no change. Against internal photoemission, the conduction edges of insulators other than silica lay 0.5 eV too low on silicon, on average, and 0.5 eV too high on germanium. Barriers for holes were 0.7 eV too high on average, and Al₂O₃'s and HfO₂'s on silicon 0.9 to 2.3 eV too high. Nine of the alloy channels weren't compared, SiGe among them. The channel's gap, which the barrier for electrons subtracts, is unchecked, as are the density, the permittivity and the bonds.", "properties": {}}, "caveats": ["By our own rule, a cell is partly crystallised if its cations' strongest Bragg peak is over half a perfect crystal's. Glassy ones have 0.15 to 0.4 of it, and some lie between.", "The hybrid's gaps of these glasses can miss those of real films by about 2 eV either way. Silica's is 9.9 eV against a measured 8.9 (Afanas'ev and Stesmans, 2000)."], "quench_ps": 14.4, "partly_crystallised": false, "density_g_cm3": 7.409, "optical_permittivity_zz": 3.861, "gap_ev": {"r2scan": 3.771, "hse06": 4.875, "dielectric_dependent_pbe0": 5.707, "dielectric_dependent_pbe0_with_vibrations": 5.533}, "cations": {"Ga": {"anions_around": 4.55, "median_bond_angstrom": 1.894}, "Hf": {"anions_around": 6.4, "median_bond_angstrom": 2.106}}, "largest_force_left_ev_angstrom": 0.04, "structure_from_learned_potential": {"lattice_angstrom": [[11.133, 0.0, 0.0], [0.0, 11.133, 0.0], [0.0, 0.0, 11.133]], "sites_fractional": [["O", 0.4809, 0.0842, 0.3339], ["Ga", 0.9417, 0.959, 0.6049], ["O", 0.5215, 0.7701, 0.6738], ["O", 0.8814, 0.9714, 0.1327], ["Ga", 0.1517, 0.5901, 0.2683], ["O", 0.2678, 0.4447, 0.5601], ["Ga", 0.312, 0.7131, 0.4639], ["O", 0.6333, 0.9235, 0.5392], ["O", 0.9221, 0.319, 0.8117], ["Hf", 0.0968, 0.8935, 0.3482], ["O", 0.4176, 0.0378, 0.5934], ["Hf", 0.6197, 0.6527, 0.7785], ["O", 0.2174, 0.012, 0.9859], ["Hf", 0.5922, 0.7351, 0.499], ["O", 0.7336, 0.7525, 0.3859], ["O", 0.7187, 0.6492, 0.6118], ["O", 0.7366, 0.823, 0.8098], ["Hf", 0.528, 0.9531, 0.6924], ["Ga", 0.172, 0.1611, 0.3405], ["O", 0.9147, 0.7026, 0.9011], ["O", 0.5314, 0.4055, 0.9972], ["Ga", 0.7212, 0.0534, 0.4899], ["Ga", 0.3858, 0.9927, 0.4404], ["O", 0.7763, 0.5355, 0.8136], ["Hf", 0.0469, 0.0471, 0.0716], ["O", 0.4264, 0.8301, 0.4421], ["O", 0.2336, 0.9544, 0.7386], ["O", 0.4571, 0.3231, 0.6965], ["Ga", 0.596, 0.2475, 0.6517], ["Hf", 0.8743, 0.6722, 0.4726], ["O", 0.4819, 0.5366, 0.7474], ["O", 0.3785, 0.8, 0.08], ["Hf", 0.4915, 0.5055, 0.3151], ["O", 0.9473, 0.7811, 0.3315], ["O", 0.3085, 0.2042, 0.4535], ["Hf", 0.7958, 0.8564, 0.2483], ["O", 0.7643, 0.0316, 0.3284], ["Hf", 0.1016, 0.3407, 0.0761], ["O", 0.8587, 0.301, 0.3455], ["Hf", 0.6024, 0.0607, 0.2011], ["O", 0.173, 0.6574, 0.1062], ["Ga", 0.8649, 0.2092, 0.9244], ["Hf", 0.2655, 0.1006, 0.8371], ["O", 0.5121, 0.3853, 0.4724], ["O", 0.8619, 0.4785, 0.4871], ["O", 0.6097, 0.883, 0.2383], ["O", 0.5217, 0.6331, 0.1823], ["Hf", 0.2025, 0.8287, 0.0262], ["Hf", 0.8563, 0.8745, 0.956], ["O", 0.2009, 0.2, 0.1791], ["O", 0.9765, 0.8813, 0.7534], ["O", 0.4912, 0.1733, 0.1005], ["O", 0.633, 0.3914, 0.2619], ["Ga", 0.871, 0.1588, 0.2533], ["O", 0.6442, 0.5566, 0.4129], ["O", 0.1773, 0.7277, 0.8639], ["O", 0.9548, 0.2211, 0.0926], ["O", 0.3174, 0.5586, 0.2648], ["O", 0.7249, 0.189, 0.1716], ["O", 0.0832, 0.9005, 0.5365], ["O", 0.031, 0.8793, 0.9874], ["O", 0.2165, 0.685, 0.6004], ["O", 0.4395, 0.6057, 0.482], ["Ga", 0.4608, 0.2391, 0.4024], ["O", 0.3933, 0.2218, 0.8923], ["O", 0.0416, 0.4822, 0.9662], ["Ga", 0.8802, 0.5523, 0.9529], ["Hf", 0.1418, 0.8183, 0.7073], ["Ga", 0.9944, 0.3978, 0.3794], ["O", 0.618, 0.1117, 0.7449], ["O", 0.0453, 0.4102, 0.6463], ["O", 0.1867, 0.2111, 0.7026], ["O", 0.1231, 0.2171, 0.9276], ["O", 0.76, 0.7782, 0.0885], ["O", 0.2774, 0.3727, 0.0429], ["Ga", 0.1822, 0.5713, 0.9241], ["Hf", 0.7093, 0.3863, 0.4321], ["Ga", 0.3564, 0.2642, 0.1379], ["Hf", 0.547, 0.1232, 0.924], ["O", 0.3467, 0.5727, 0.962], ["O", 0.0953, 0.2782, 0.4373], ["O", 0.7023, 0.2335, 0.9412], ["O", 0.6043, 0.9802, 0.0288], ["O", 0.6271, 0.1975, 0.4868], ["O", 0.1943, 0.7407, 0.3514], ["O", 0.4372, 0.9992, 0.8474], ["O", 0.86, 0.8185, 0.5707], ["O", 0.8063, 0.4607, 0.0615], ["Ga", 0.1274, 0.5422, 0.5821], ["Ga", 0.3589, 0.6294, 0.1156], ["Ga", 0.2131, 0.2871, 0.5593], ["Hf", 0.5645, 0.7889, 0.0825], ["O", 0.0211, 0.0795, 0.2868], ["O", 0.5751, 0.6916, 0.9395], ["O", 0.9106, 0.055, 0.921], ["O", 0.8573, 0.0886, 0.5719], ["O", 0.1365, 0.911, 0.1742], ["O", 0.7193, 0.3583, 0.6245], ["Ga", 0.4301, 0.4661, 0.6012], ["Ga", 0.0975, 0.3259, 0.7923], ["O", 0.0599, 0.5584, 0.4228], ["O", 0.2205, 0.4445, 0.8141], ["Ga", 0.8661, 0.7464, 0.731], ["Hf", 0.8642, 0.4484, 0.6817], ["Hf", 0.6732, 0.353, 0.0878], ["Hf", 0.401, 0.413, 0.8762], ["O", 0.2366, 0.0068, 0.3742], ["O", 0.0688, 0.4415, 0.2283], ["O", 0.4111, 0.3373, 0.2733], ["O", 0.9612, 0.6246, 0.6495]]}, "structure_after_r2scan": {"lattice_angstrom": [[10.997, 0.156, 0.089], [0.156, 11.023, 0.278], [0.089, 0.278, 11.258]], "sites_fractional": [["O", 0.4885, 0.0783, 0.3542], ["Ga", 0.9426, 0.9539, 0.5843], ["O", 0.5401, 0.7658, 0.6842], ["O", 0.8744, 0.9751, 0.128], ["Ga", 0.1532, 0.5995, 0.2709], ["O", 0.2707, 0.4398, 0.5588], ["Ga", 0.3167, 0.7264, 0.4679], ["O", 0.6333, 0.9275, 0.5393], ["O", 0.9024, 0.3063, 0.7804], ["Hf", 0.1095, 0.9028, 0.3231], ["O", 0.4461, 0.0548, 0.631], ["Hf", 0.6082, 0.6224, 0.7865], ["O", 0.2034, 0.0048, 0.9178], ["Hf", 0.6055, 0.7308, 0.5046], ["O", 0.7593, 0.7492, 0.3968], ["O", 0.7141, 0.6259, 0.6294], ["O", 0.7393, 0.8789, 0.802], ["Hf", 0.5835, 0.9364, 0.7134], ["Ga", 0.164, 0.1552, 0.3602], ["O", 0.8823, 0.7091, 0.8942], ["O", 0.5214, 0.396, 0.9984], ["Ga", 0.7225, 0.0554, 0.485], ["Ga", 0.3884, 0.0044, 0.4829], ["O", 0.771, 0.5172, 0.8252], ["Hf", 0.0284, 0.0655, 0.0227], ["O", 0.433, 0.8398, 0.4708], ["O", 0.2482, 0.942, 0.6752], ["O", 0.4581, 0.3199, 0.6976], ["Ga", 0.5975, 0.2465, 0.6461], ["Hf", 0.9181, 0.697, 0.4732], ["O", 0.4632, 0.5306, 0.7512], ["O", 0.3756, 0.8036, 0.062], ["Hf", 0.488, 0.5101, 0.315], ["O", 0.9676, 0.7816, 0.3081], ["O", 0.3176, 0.1934, 0.4714], ["Hf", 0.8012, 0.8499, 0.2456], ["O", 0.766, 0.0217, 0.3302], ["Hf", 0.0897, 0.3396, 0.0937], ["O", 0.8608, 0.3035, 0.3542], ["Hf", 0.5998, 0.0537, 0.2144], ["O", 0.1687, 0.6747, 0.1122], ["Ga", 0.802, 0.1874, 0.8352], ["Hf", 0.3085, 0.0713, 0.7809], ["O", 0.5125, 0.3884, 0.4712], ["O", 0.8676, 0.4988, 0.4773], ["O", 0.6083, 0.8711, 0.2431], ["O", 0.5154, 0.6319, 0.1721], ["Hf", 0.1929, 0.8389, 0.0155], ["Hf", 0.8369, 0.8817, 0.9648], ["O", 0.2009, 0.217, 0.2094], ["O", 0.9861, 0.8911, 0.7368], ["O", 0.4746, 0.1518, 0.108], ["O", 0.6398, 0.4088, 0.2611], ["Ga", 0.8746, 0.1562, 0.2686], ["O", 0.6387, 0.5705, 0.4073], ["O", 0.1725, 0.7309, 0.8597], ["O", 0.9713, 0.2034, 0.1364], ["O", 0.314, 0.5454, 0.2534], ["O", 0.7159, 0.1919, 0.1881], ["O", 0.0581, 0.849, 0.5118], ["O", 0.0148, 0.8772, 0.9818], ["O", 0.2262, 0.6768, 0.6035], ["O", 0.4391, 0.6083, 0.4833], ["Ga", 0.4681, 0.2383, 0.4077], ["O", 0.387, 0.205, 0.8847], ["O", 0.0359, 0.4922, 0.9733], ["Ga", 0.873, 0.5516, 0.9537], ["Hf", 0.1448, 0.8095, 0.6964], ["Ga", 0.9941, 0.4062, 0.3846], ["O", 0.6571, 0.1271, 0.7569], ["O", 0.0413, 0.4132, 0.6493], ["O", 0.1887, 0.206, 0.7092], ["O", 0.0804, 0.2327, 0.9431], ["O", 0.7612, 0.7682, 0.0966], ["O", 0.2683, 0.3558, 0.0388], ["Ga", 0.1753, 0.5689, 0.9147], ["Hf", 0.7141, 0.4003, 0.4285], ["Ga", 0.3527, 0.2639, 0.1516], ["Hf", 0.5435, 0.1211, 0.9391], ["O", 0.3365, 0.5648, 0.9617], ["O", 0.0976, 0.283, 0.4478], ["O", 0.6899, 0.2309, 0.951], ["O", 0.6207, 0.9765, 0.036], ["O", 0.632, 0.2018, 0.4863], ["O", 0.2183, 0.7484, 0.3397], ["O", 0.4676, 0.9838, 0.85], ["O", 0.8381, 0.8213, 0.5807], ["O", 0.8076, 0.4552, 0.068], ["Ga", 0.1338, 0.5399, 0.5886], ["Ga", 0.3502, 0.6308, 0.1067], ["Ga", 0.2148, 0.2855, 0.5644], ["Hf", 0.5634, 0.7882, 0.0814], ["O", 0.0141, 0.0679, 0.3419], ["O", 0.5934, 0.7072, 0.9321], ["O", 0.8874, 0.062, 0.9065], ["O", 0.8563, 0.0903, 0.5682], ["O", 0.1409, 0.9515, 0.1495], ["O", 0.7165, 0.3662, 0.617], ["Ga", 0.4295, 0.4661, 0.6002], ["Ga", 0.0846, 0.3158, 0.7939], ["O", 0.0754, 0.5684, 0.4288], ["O", 0.2097, 0.439, 0.8126], ["Ga", 0.8648, 0.7651, 0.7361], ["Hf", 0.8553, 0.4638, 0.6728], ["Hf", 0.6716, 0.3517, 0.0927], ["Hf", 0.387, 0.3962, 0.8801], ["O", 0.2398, 0.9997, 0.3983], ["O", 0.0599, 0.4561, 0.2342], ["O", 0.4273, 0.3329, 0.2726], ["O", 0.9705, 0.6352, 0.6549]]}, "run_times": ["r²SCAN and HSE06 on the channel's crystal in our DFT code (8 atoms): 46 s on 16 vCPUs (Intel Xeon).", "melt, quench and vibrations of the glass with PET-MAD, 6 runs (110 atoms): 1,076 to 1,685 s each on 4 vCPUs (Intel Xeon).", "r²SCAN relaxation of the glass in our DFT code, 6 runs (110 atoms): 216 to 539 s each on 16 vCPUs (AMD EPYC).", "levels of the glass in our DFT code, once with HSE06 and twice with dielectric-dependent PBE0, 6 runs (110 atoms): 463 to 854 s each on 16 vCPUs (AMD EPYC, Intel Xeon).", "melt and quench of the insulator on the channel with PET-MAD, 10 runs (243 atoms): 553 to 1,423 s each on 16 vCPUs (AMD EPYC, Intel Xeon).", "r²SCAN relaxation of the stack in our DFT code, 10 runs (243 atoms): 373 to 686 s each on 16 vCPUs (AMD EPYC, Intel Xeon)."]}